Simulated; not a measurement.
{"formula": "RbKF6", "space_group": "C2/m", "property": "magnetic ground state among collinear orders", "method": {"name": "r²SCAN", "program": "dft", "known_error": "On insulators without a U in our tests, it told rightly whether a magnet has a net moment or is an antiferromagnet in 124 of 135, missed measured ordered moments by 0.4 μB on average, and gave an order to 9 of 22 that really have none. Its competing phases and elements may have used any of our builds. Put on one zero, their energies agreed within 0.13 meV per atom in nine of ten, but about one magnetic run in fifty ended in another state."}, "notes": ["The moments are spins alone, and a site's is that within a sphere whose radius is about 0.4 of its atom's shortest bond.", "A label such as F1 counts that element's sites, in the structure's order.", "This is the lowest state found from 14 collinear starts.", "Where the moments lie on non-metals, the gap in r²SCAN can be far narrower than a hybrid functional's."], "structure": {"cell": {"a": 7.451, "b": 5.644, "c": 7.472, "beta": 88.65}, "sites": [["Rb", "2a", 0, 0, 0], ["K", "2d", 0, 0.5, 0.5], ["F", "4i", 0.2498, 0, 0.2621], ["F", "8j", 0.2557, 0.1617, 0.7403]], "relaxed_in": "r²SCAN", "starting_structure": "a calculated one from the Alexandria database"}, "values": {"magnetic_order": "ferrimagnetic", "kind_of_order_is_decided_in_this_method": false, "net_moment_μB_per_formula_unit": 0.0, "site_moments_μB": {"F1": 0.4, "F2": -0.2}}, "ground_state": {"method": "r²SCAN", "program": "dft", "energy_above_hull_meV_per_atom": 75}, "notes_on_the_results": {"notes": ["The lowest orders that were compared lie within 1 meV per magnetic atom of each other, so in this method the crystal would order only below about 10 K, if at all, unless other pairs of spins couple more strongly.", "The magnetic order is undecided, since the lowest states are too close to rank with confidence. The values are for one of them. The sites' moments are cancelled by an opposed spin that is spread over the other atoms and between them."]}}